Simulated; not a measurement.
{"formula": "Sc3Au2Al3", "space_group": "P-62m", "property": "plasma frequency and Fermi velocity", "method": {"name": "r²SCAN", "program": "The DFT code and BoltzTraP2 26.3.1", "known_error": "In our tests on 28 metals, its plasma frequencies missed the measured ones by 13% in the median and were mostly too high, most of all in the magnets Fe and FeSn, at 1.7 and 2.6 times the measured."}, "notes": ["BoltzTraP2 interpolated the bands from 120 irreducible k-points. The sums over the Fermi surface are at 300 K, without spin–orbit coupling. The plasma frequency is Drude's, unscreened. All electrons are taken to have one mean free path λ, which isn't calculated. Correlations that make electrons heavier are left out."], "values": {"plasma_frequency_eV": 4.11, "rms_fermi_velocity_1e5_m_per_s": 5.13, "resistivity_times_mean_free_path_1e-16_ohm_m2": 15.4, "lowest_plasma_frequency_eV": 3.04, "highest_plasma_frequency_eV": 5.67, "resistivity_times_mean_free_path_along_best_axis_1e-16_ohm_m2": 8.68, "resistivity_times_mean_free_path_along_worst_axis_1e-16_ohm_m2": 25.2}, "structure": {"cell": {"a": 7.174, "c": 3.459}, "sites": [["Sc", "3f", 0.4048, 0, 0], ["Au", "2d", "1/3", "2/3", 0.5], ["Al", "3g", 0.7708, 0, 0.5]], "relaxed_in": "r²SCAN", "starting_structure": "a calculated one from the Alexandria database"}, "ground_state": {"method": "r²SCAN", "program": "dft", "energy_above_hull_meV_per_atom": 93, "magnetic_order": "none"}, "notes_on_the_results": {"notes": ["The plasma frequency is 3.04 eV in the ab plane and 5.67 along c, with a root mean square of 4.11. On their own k-mesh, these sums have 0.47 states per eV and atom at the Fermi level.", "The resistivity times λ is 25.2 × 10⁻¹⁶ Ω m² in the ab plane and 8.68 along c, with a harmonic mean of 15.4."]}, "run_times": {"this_property": ["r²SCAN single point with band energies, 2 runs (8 atoms, 396 k-points): 20 s (bands at 64 k-points) and 23 s (bands at 120 k-points) on 4 vCPUs (Intel Xeon).", "r²SCAN single point with band energies (8 atoms, 396 k-points, bands at 320 k-points): 20 s on 16 vCPUs (Intel Xeon).", "BoltzTraP2, band interpolation and Boltzmann transport, 2 runs (8 atoms): 4 s (6 bands, 64 irreducible k-points) and 5 s (7 bands, 120 irreducible k-points) on 4 vCPUs (AMD EPYC).", "Together these used 8.8 vCPU-minutes."]}}